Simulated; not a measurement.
{"material": "amorphous Sn₇₂Ga₂₈ oxide", "nominal_atomic_percent": {"Ga": 9.79, "O": 65.03, "Sn": 25.17}, "how_its_cells_were_made": "The learned potential PET-MAD-S 1.6 cooled 6 melts of about 102 atoms (starting temperature 3200 to 3600 K) at 71 to 78 K/ps, with its pressure corrected to DFT's, to 45% of their starting temperature, and then to 300 K in a few ps. VASP, in r²SCAN+rVV10 without spin, then relaxed each glass's atoms and volume at 0 K. Springs kept the hot anions from pairing. So fast a quench leaves more disorder than a real glass has, and the composition may really crystallise or unmix.", "cell": "Number 1 of 6. One cell's values scatter about the glass's.", "atoms_in_the_cell": {"Ga": 10, "O": 65, "Sn": 25}, "structure": {"method": "A learned potential's quench, last relaxed in r²SCAN+rVV10 by our DFT code.", "cubic_cell_side_angstrom": 10.738, "positions_angstrom": {"Ga": [[6.09, 0.34, 5.27], [8.02, 4.76, 5.97], [2.56, 0.34, 0.48], [9.35, 7.39, 3.6], [1.33, 10.04, 8.15], [2.29, 1.92, 3.73], [3.1, 3.93, 6.56], [6.96, 7.74, 6.01], [7.86, 7.28, 0.81], [0.02, 5.97, 10.6]], "O": [[9.25, 2.92, 3.18], [9.72, 4.08, 5.91], [7.31, 10.48, 6.61], [4.54, 10.55, 6.3], [1.35, 9.87, 1.28], [3.05, 1.26, 2.19], [7.69, 2.5, 1.18], [9.65, 0.5, 0.94], [4.97, 5.59, 8.95], [3.45, 7.89, 9.48], [5.87, 10.05, 9.79], [4.92, 4.53, 6.38], [8.33, 1.22, 9.25], [2.65, 5.74, 7.08], [6.66, 5.03, 1.76], [6.33, 3.48, 10.07], [1.52, 1.87, 10.69], [1.25, 5.75, 1.36], [0.18, 7.73, 10.04], [4.39, 5.2, 3.64], [1.33, 3.49, 6.67], [2.05, 0.75, 7.2], [7.46, 3.68, 7.47], [4.01, 9.88, 1.18], [7.61, 0.37, 4.11], [4.51, 7.05, 1.8], [10.38, 2.53, 8.31], [2.27, 10.45, 4.3], [0.11, 10.51, 9.49], [10.64, 10.4, 6.6], [1.47, 3.43, 2.71], [9.53, 5.5, 3.37], [6.38, 7.42, 10.42], [1.61, 5.48, 4.36], [8.38, 8.41, 4.95], [5.56, 7.73, 4.73], [1.2, 4.75, 9.66], [5.15, 10.33, 3.82], [0.01, 6.21, 6.7], [0.2, 8.05, 4.66], [10.23, 8.27, 2.16], [3.27, 8.02, 6.25], [3.51, 4.42, 1.11], [6.85, 0.18, 1.47], [2.62, 7.9, 3.56], [9.63, 5.7, 8.94], [3.74, 2.9, 8.06], [6.9, 4.83, 4.45], [2.96, 10.6, 9.38], [4.83, 1.72, 0.39], [9.12, 1.58, 6.0], [10.19, 3.45, 0.51], [9.06, 5.9, 0.71], [10.06, 10.6, 3.59], [6.2, 2.11, 5.71], [5.85, 8.08, 7.53], [7.84, 6.36, 6.72], [5.87, 1.54, 8.38], [3.43, 2.79, 4.97], [5.46, 2.58, 2.85], [1.15, 8.31, 7.6], [8.47, 8.78, 10.63], [7.58, 7.44, 2.61], [0.68, 2.08, 4.62], [8.66, 8.73, 7.83]], "Sn": [[7.65, 1.68, 7.31], [0.1, 4.49, 7.87], [5.98, 6.4, 3.23], [8.64, 4.23, 1.75], [4.99, 0.65, 2.16], [0.05, 4.03, 4.15], [5.34, 3.66, 1.06], [10.12, 7.49, 8.11], [1.6, 3.74, 0.71], [10.23, 1.68, 10.13], [0.94, 9.36, 3.25], [1.57, 7.01, 5.76], [2.79, 5.99, 2.65], [0.36, 1.64, 6.52], [6.66, 1.23, 10.38], [9.05, 10.28, 5.37], [5.57, 3.88, 8.26], [4.64, 8.32, 0.2], [8.55, 1.07, 2.52], [3.94, 0.88, 7.93], [5.29, 3.56, 4.63], [4.09, 6.95, 7.86], [3.82, 9.2, 4.78], [7.11, 8.77, 9.0], [10.34, 9.34, 0.38]]}}, "density": {"method": "The volume that VASP's r²SCAN+rVV10 gave after the learned potential's quench.", "known_error": "It was 4% from the measured density (root mean square) in 45 oxide glasses and dense films.", "g_per_cm3": 6.31}, "thermal_conductivity": {"method": "Calculated by the harmonic theory of Allen and Feldman, in r²SCAN+rVV10 without spin, by our plane-wave PAW DFT code. That relaxed the cell's atoms again at its volume, to 0.003 eV/Å, and found its force constants by perturbation theory, at 500 eV and Γ. They were interpolated to 4×4×4 wavevectors, with the long-ranged forces of the Born charges. A mode's diffusivity sums its couplings to the others by the heat flux, and we gave that sum's delta function a Gaussian's standard deviation of 1.1 meV, which is four spacings of the lower half of the modes. The modes have Bose–Einstein statistics, and the structure is frozen at every temperature. Anharmonicity, the long free paths of sound waves, any electrons' heat and a film's interfaces are left out.", "known_error": "It usually reads low, and it failed its check on films. For about 55 bulk oxide glasses at room temperature, it gave a median 0.8 of the measured value, and 0.65 to 1.1 for eight in ten. About a quarter of those were measured as diffusivities, which we multiplied by our own heat capacities. For 19 oxide and nitride films the median was 0.8 too, but that range was 0.5 to 1.6, and it predicted the changes between one laboratory's films no better than assuming none. In–Zn and In–Ga–Zn oxides read 0.45 to 0.75, and no oxide of Hf or Zr could be checked. Other temperatures are nearly unchecked, and the cold values can be much lower still, as Si₃N₄'s was at 100 K.", "at_300_k_w_per_m_k": 0.808, "along_x_y_and_z_at_300_k_w_per_m_k": [0.846, 0.772, 0.805], "by_temperature_w_per_m_k": {"100 K": 0.426, "150 K": 0.574, "200 K": 0.68, "250 K": 0.755, "300 K": 0.808, "400 K": 0.874, "500 K": 0.91, "600 K": 0.932}}, "dielectric_response": {"method": "Perturbation theory in r²SCAN+rVV10 by our DFT code, on a shifted 2×2×2 mesh, with the ions' part from the harmonic modes at Γ. One soft mode can dominate that part in a cell.", "known_error": "These weren't themselves checked against measurements. In 356 oxide cells both constants were a median 2% above those of a method in VASP, whose static constant erred by about 25% against measured oxides. That one was 1.6 to 1.8 times too high for five of nine films with much La or Zr, and only 0.4 to 0.6 of the four highest measured constants, those of Nb₂O₅, SrTa₂O₆, LaLuO₃ and a bismuth borate.", "electronic_dielectric_constant": 4.15, "static_dielectric_constant": 14.0, "mean_born_charges_e": {"Ga": 3.12, "O": -2.06, "Sn": 4.1}}, "run_times": ["r²SCAN+rVV10 relaxation, perturbation theory with a field and Allen–Feldman sums in our DFT code (100 atoms): 639 s on 16 vCPUs (AMD EPYC)."]}